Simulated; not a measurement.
{"formula": "PbSe", "space_group": "Fm-3m", "property": "an insulator's optical gap, which is its quasiparticle gap less the exciton's binding", "method": {"name": "G₀W₀ with the Wannier–Mott model, starting from the crystal as relaxed in r²SCAN+rVV10", "program": "dft", "as_run": ["Optical gap by G₀W₀, with the Wannier–Mott model in place of the Bethe–Salpeter equation, in the DFT code, from r²SCAN's states on its structure from r²SCAN+rVV10. Spin–orbit coupling, phonons and the ions' screening are left out."], "by_quantity": ["optical gap: G₀W₀ and the Wannier–Mott model, for the lowest exciton, which may be dark or indirect; with the binding by the Wannier–Mott model"], "in_general": "The lowest singlet exciton's binding energy is taken off G₀W₀'s gap from r²SCAN, which copper can make 1 eV too low. Spin–orbit coupling, phonons and the ions' screening are left out. The result missed 45 measured optical gaps above 3 eV by 0.4 eV on average, against HSE06's 0.8. It was 0.3 eV too high in d⁰ and f⁰ oxides under 5 eV, probably partly because our basis is incomplete, and averaged 0.3 too low above 5 eV. The DFT code calculates the quasiparticle levels and solves the equation. Our own scripts extrapolate both in k-points and basis, subtract the binding from the gap, and use the Wannier–Mott formula for an exciton that is too wide.", "caveats": ["No parameter was fitted to measurement, but r²SCAN is G₀W₀'s usual start here because it came nearest to measured gaps in tests, which may have included this crystal."]}, "notes": ["Optical gap by G₀W₀, with the Wannier–Mott model in place of the Bethe–Salpeter equation, in the DFT code, from r²SCAN's states on its structure from r²SCAN+rVV10. Spin–orbit coupling, phonons and the ions' screening are left out."], "structure": {"cell": {"a": 6.14}, "sites": [["Pb", "4a", 0, 0, 0], ["Se", "4b", 0.5, 0.5, 0.5]], "relaxed_in": "r²SCAN+rVV10", "starting_structure": "a measured one from the Crystallography Open Database"}, "values": {"optical_gap_by_G₀W₀_and_the_Wannier–Mott_model_in_eV": "0.87 (with the binding by the Wannier–Mott model)", "energy_of_the_lowest_direct_exciton_by_G₀W₀_and_the_Wannier–Mott_model_in_eV": 0.87, "excess_of_the_least_direct_gap_over_the_band_gap_by_G₀W₀_before_the_exciton_in_eV": 0, "binding_energy_of_the_exciton_that_the_optical_gap_counts_in_eV": "0.0 (by the Wannier–Mott model)", "band_gap_by_G₀W₀_before_the_exciton_in_eV": 0.87, "is_found_to_have_a_dark_or_weak_lowest_exciton_with_no_bright_line_within_0.4_eV_(counted_as_no_if_its_brightness_isn't_calculated)": false}, "notes_on_the_results": {"notes": ["Band gap by G₀W₀: 0.87 eV, direct, at L.", "The bands' curvature at r²SCAN's least direct gap suggests an exciton with a radius of 137 Å, too wide for the equation's k-meshes, so the equation wasn't tried. The Wannier–Mott model stands in, with r²SCAN's masses and an electronic permittivity of 17.58 by perturbation theory. It gives a binding energy of 0.00 eV. The exciton's brightness isn't calculated.", "Optical gap: 0.87 eV, with a numerical error of about 0.14 eV.", "Spin–orbit coupling narrows r²SCAN's gap by 0.55 eV, which isn't included."], "on_the_method": {"caveats": ["The bands' curvature at r²SCAN's least direct gap suggests an exciton with a radius of 137 Å, too wide for the equation's k-meshes, so the equation wasn't tried. The Wannier–Mott model stands in, with r²SCAN's masses and an electronic permittivity of 17.58 by perturbation theory. It gives a binding energy of 0.00 eV."], "uncertainty_of_the_calculation": {"optical gap": "0.14 eV"}}}, "run_times": {"this_calculation": ["G₀W₀@r²SCAN quasiparticle energies with their ground state, 6 runs (2 atoms): from 2 s (2×2×2 k-mesh, 146 bands, 100 eV screening cutoff) to 3.2 min (2×2×2 k-mesh, 1,951 bands, 600 eV screening cutoff) on 4 vCPUs (Intel Xeon), summing to 6.0 min.", "r²SCAN+rVV10 single point with band energies (2 atoms, 7×7×7 k-mesh, bands at 24 k-points): 2 s on 4 vCPUs (Intel Xeon).", "r²SCAN single point, 2 runs (2 atoms): 1 s (6×6×6 k-mesh) and 2 s (9×9×9 k-mesh) on 4 vCPUs (Intel Xeon).", "r²SCAN single point with band energies, 5 runs (2 atoms): from 2 s (7×7×7 k-mesh, bands at 73 k-points) to 3 s (9×9×9 k-mesh, bands at 53 k-points) on 4 vCPUs (Intel Xeon), summing to 11 s.", "r²SCAN DFPT permittivity and Born charges with their ground state (2 atoms, 11×11×11 k-mesh, 12×12×12 k-mesh for the field's response in a reduced basis, 16×16×16 k-mesh for the sum of the electric susceptibility): 55 s on 4 vCPUs (Intel Xeon).", "r²SCAN+SOC single point with band energies, 2 runs (2 atoms, 6×6×6 k-mesh): 4 s (bands at 6 k-points) and 10 s (with a search for the band edges over many further k-points) on 4 vCPUs (Intel Xeon).", "Together these used 29 vCPU-minutes."]}}